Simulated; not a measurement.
{"formula": "CsBeAsO4", "space_group": "Pna2_1", "property": "relaxed structure and formation energy", "method": {"name": "r²SCAN", "program": "dft", "known_error": "On oxides and halides in our tests, it missed measured formation enthalpies by 0.07 eV per atom and volumes by 1% on average. Its competing phases and elements may have used any of our builds. Put on one zero, their energies agreed within 0.13 meV per atom in nine of ten, but about one magnetic run in fifty ended in another state."}, "notes": ["A learned potential took the relaxation's first steps, and DFT finished it. No distortion of lower symmetry was looked for, except any that an order of spins or orbitals brings, so the crystal may be unstable against one.", "The hull is built from a list of measured and predicted phases of these elements, in the same method. Most of those were relaxed by a learned potential and then loosely by DFT, which in a few left the potential's cell as it was.", "A label such as O1 counts that element's sites, in the structure's order.", "The formation energy is relative to bcc Cs, hcp Be, black As (not its usual form) and O₂ molecules.", "Our list of phases has no other structure of this formula, so none was compared.", "The gap in r²SCAN is typically 20 to 30% too narrow, by our tests."], "values": {"formation_energy_eV_per_atom": -2.097, "energy_above_hull_meV_per_atom": 0, "cohesive_energy_eV_per_atom": 4.77, "band_gap_eV": 4.99, "gap_is_direct": true, "least_direct_gap_eV": 4.99, "density_g_per_cm3": 4.34, "volume_Å3_per_atom": 15.36, "magnetic_order": "none", "dimensions_of_bonding": 3, "is_polar": true, "nearest_neighbours_Å": {"Be–O": 1.63, "As–O": 1.67, "Cs–O": 3.03}, "neighbours": {"Cs": "10 O at 3.03 to 3.64 Å and 2 Be at 3.60 Å [2 more O at 3.82 to 3.89 Å]", "Be": "4 O (2 at 1.63 and 2 at 1.64 Å) [BeO₄ tetrahedron, angles 105 to 112°]", "As": "4 O (1 at 1.67, 1 at 1.68 and 2 at 1.69 Å) [AsO₄ tetrahedron]", "O1 and O4": "1 Be at 1.63 to 1.64 Å, 1 As at 1.67 to 1.68 Å and 2 Cs at 3.03 to 3.33 Å", "O2": "1 Be at 1.63 Å, 1 As at 1.69 Å and 3 Cs (1 at 3.09, 1 at 3.28 and 1 at 3.63 Å)", "O3": "1 Be at 1.64 Å, 1 As at 1.69 Å and 3 Cs (1 at 3.03, 1 at 3.44 and 1 at 3.64 Å)"}, "shortest_distances_of_other_pairs_Å": {"Cs–As": 3.7}, "lowest_mixture_of_other_formulas": [{"formula": "CsAsO3", "space_group": "P2_1/c", "share_of_atoms": 0.714, "formation_energy_eV_per_atom": -1.674, "structure_is_by_analogy": true}, {"formula": "BeO", "space_group": "P6_3mc", "share_of_atoms": 0.286, "formation_energy_eV_per_atom": -2.978, "structure_is_from": "the Materials Project"}], "energy_above_that_mixture_meV_per_atom": -50}, "measured": ["Measured at 293 K: a = 9.342 Å, b = 8.821 Å and c = 5.166 Å (European Journal of Solid State and Inorganic Chemistry 30, 1007, 1993; COD 4030605). The relaxed volume is 1.1% larger. In the measured cell, the relaxed fractional coordinates put every atom within 0.06 Å of its measured place.", "Measured: volume 15.20 Å³/atom (293 K, diffraction)."], "structure": {"cell": {"a": 9.412, "b": 8.846, "c": 5.167}, "sites": [["Cs", "4a", 0.0061, 0.1826, 0], ["Be", "4a", 0.1706, 0.405, 0.4993], ["As", "4a", 0.1742, 0.5858, 0.9977], ["O", "4a", -0.0001, 0.6225, 0.9823], ["O", "4a", 0.2228, 0.4464, 0.7921], ["O", "4a", 0.2239, 0.538, 0.3003], ["O", "4a", 0.2416, 0.2445, 0.4081]], "relaxed_in": "r²SCAN", "before_relaxation": {"source": "a measured one from the Crystallography Open Database", "space_group": "Pna2_1", "cell": {"a": 9.342, "b": 8.821, "c": 5.166}, "sites": [["Cs", "4a", 0.0061, 0.181, 0], ["Be", "4a", 0.172, 0.405, 0.497], ["As", "4a", 0.1748, 0.585, 0.993], ["O", "4a", 0.001, 0.623, 0.986], ["O", "4a", 0.224, 0.449, 0.794], ["O", "4a", 0.226, 0.536, 0.307], ["O", "4a", 0.238, 0.241, 0.417]]}}, "notes_on_the_results": {"notes": ["Through its 4 O, Be shares corners with 4 As. Through its 4 O, As shares corners with 4 Be. That count leaves out Cs.", "The relaxed crystal is itself among the listed phases, one from the Materials Project, and the Materials Project or the COD lists a sample in its space group.", "No moments survive from a start with parallel spins.", "The band gap is direct, at Γ."]}, "run_times": {"relaxation_and_ground_state": ["r²SCAN single point (28 atoms, 24 k-points, spin-polarised): 44 s on 4 vCPUs (AMD EPYC).", "r²SCAN single point (28 atoms, 90 k-points): 17 s on 16 vCPUs (AMD EPYC).", "r²SCAN relaxation (28 atoms, 24 k-points, 5 steps): 13 s on 16 vCPUs (AMD EPYC).", "r²SCAN single point with band energies (28 atoms, 24 k-points, bands at 35 k-points): 17 s on 16 vCPUs (AMD EPYC).", "r²SCAN single point with band energies (28 atoms, 24 k-points, bands at 10 k-points): 34 s on 4 vCPUs (AMD EPYC).", "Together these used 18 vCPU-minutes."]}}